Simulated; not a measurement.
{"film": "Ir", "face": "Ir(100)", "precursor": "IrCp(CO)2", "co_reactants": ["NH3"], "abbreviations": {"CpH": "cyclopentadiene, C5H6", "Cp": "cyclopentadienyl, C5H5"}, "about": "A calculated cycle of thermal atomic layer deposition (ALD), in growth on one face of the film itself, so it says nothing of nucleation on another material. Its values are calculated, and use a measurement only where they say so. The precursor and the process may never have been tried, and volatility wasn't calculated. * marks an adsorbed species, (g) a gas and (s) a solid. Formulas show which atoms are joined, and no multiple bonds.", "caveat": "In rev-vdW-DF2's tests of this slab with Cl, CO and an adatom, a finer k-mesh than the energies' moved an energy of adsorption by up to 0.009 eV (0.5%), a wider cell (where the site was the same) by 0.02 eV (0.9%), and more held layers by 0.06 eV (3.3%), where the percentages are of those energies' mean size. This face is as it was cut. A real clean Ir(100) takes on a denser, nearly hexagonal top layer, which many adsorbates undo, and which wasn't calculated.", "series": ["Thermal ALD on Ir(100) with NH3, in which the metal's precursor changes", "Thermal ALD on Ir(100) from IrCp(CO)2, in which the co-reactant changes", "Thermal ALD from IrCp(CO)2 and NH3, in which the film or its face changes"], "conditions": "IrCp(CO)2 at 10 Pa for 2 s, then NH3 at 100 Pa for 10 s, each followed by 5 s in vacuum.", "method": {"slab": "The slab was cut from the crystal at rev-vdW-DF2's lattice (a = 3.859 Å), and is 7.7 Å thick, with its lowest 60% of atoms held. In rev-vdW-DF2 its surface energy is 22% above that of the lowest face that was tried, (111).", "dft": "Plane-wave PAW DFT in our DFT code. Each adsorbed fragment and each step was calculated alone on a slab about 11 to 14 Å wide. Learned potentials proposed poses and paths, and rev-vdW-DF2 gave the structures and the adsorbates' harmonic vibrations. r²SCAN+rVV10, optB88-vdW and RPBE are single points on those. optB88-vdW is close kin to rev-vdW-DF2, so their agreement shows little. RPBE has no dispersion, and can leave a molecule unbound on those structures, which acts as a false barrier to its landing, so its kinetics means little for bulky precursors.", "network": "The steps were listed by rule: the loss of each ligand, the scissions of small fragments, chosen transfers of H and of ligands, and the ways to volatile products. A step outside that list may be faster. A metal complex or silane that any of our cycles doses is taken only in the pose in which it lands, even where a step makes it on the face. Some have a form that is lower by 0.2 to about 2 eV, so such a step can be far too slow. A larger ligand breaks down only by the one or two routes that a rough search with the learned potential PET-MAD found easiest, and takes H in one order. That choice matters: for one Ru precursor, adding other cycles' carbon fragments cut the growth 7 to 600 times, and the precursor's own deposition thousands of times.", "rates": "Harmonic transition-state theory, on the adsorbates' own modes less a saddle's lowest, with those under 50 cm⁻¹ raised to that, and ideal gases with their full entropy. There's no tunnelling, and equivalent paths count once. Diffusion and a molecule's landing in its adsorbed state are assumed to have no barrier. An atom joins or leaves a solid, with no barrier, as a bare adatom. On a flat face a lone one usually lies well above the solid, so the last ligand may leave more easily at a real step or island. A metal atom can also do so with one of the face's O, as at a kink, and in a further run with one halogen. Either can give etching, which may or may not be real. Where DFT's layers of a compound film's own elements, or of Al or Zn, gather into islands, atoms also pass straight between those and the solids, which can speed etching as well as growth, though a step's values are a lone adatom's. Other atoms first have to leave theirs.", "simulation": "Our own mean-field rate equations, with 15 sites a nm² and nothing fitted to measurements, ran from the clean face for up to 100 cycles. Residues can go on building up for thousands, so even a growth that isn't marked as still changing may later fall, or stop. By-products never return, one with a metal, Si or B but no C or H leaves no faster than its vapour pressure in that functional allows (where it isn't also a reactant, and the calculated solids and 100 Pa of O2 can make it up; RPBE's is often many powers of ten above the others', and can give false etching), and the face keeps its structure. In a cycle, residues stay on top and block the face, and a solid that their chemical potentials favour is only noted. The precursor was also run by itself, on the steps that all its cycles on this face share, and once more with its metal's carbides, nitrides, oxides and phosphides free to grow and one atomic layer of the film within reach. Any carbon of its own can also become graphite, with no barrier, in a third such run, and in no other. In those three its own O, and its N except on a nitride, are crowded as its other fragments are. No other solid has a surface of its own, so the model can miss the growth of an oxide that ends a real window. The cycles ended sooner only where they repeated exactly, or were very slow to integrate. Any others are marked as still changing if their deposit varied by over 5% plus 0.005 atoms a nm² in the last 30, unless they swing. A swing's mean can depend on the time steps. Bare foreign adatoms that are under 1e-20 a site name no solid, unless the face also holds islands of them, or bare carbon chains.", "crowding": "A fragment's binding weakens as in DFT's layers of it, or of one with the same two or more atoms other than H, and steeply beyond the densest, which a small cell can make too sharp for a large ligand. Any other, and NH3, is raised by the layer's spreading pressure times its van der Waals footprint, and if it's volatile by at most its binding. Any attraction in DFT's layers is left out, unless single atoms gather into islands. A gas with a calculated vapour pressure counts as volatile above 1e-4 Pa, a sharp switch that can itself start or stop the growth. Only this cycle's own layers lend their curves, so another cycle on this face may crowd the same fragment differently. A molecule that may lie on top of the layer takes almost no room, so one that evaporates slowly can pile up past a layer. A metal complex's saddle is raised as its reactants are, and any other by the mean of its two sides. There are no hydrogen bonds between unlike species, so NH3 and H2O are hindered too much. In 5678 of our rev-vdW-DF2 calculations of a fragment or a saddle in a layer of another, made after this rule was chosen, the mean rise was 0.52 eV, and 0.80 eV by this rule, whose mean error was 0.50 eV (77% of the rises' mean size). 40% of those layers were of O, CO, Cl or F, and 75% on pure metals. A full layer can jam, since a step's products need their whole size in it, which can give a false lack of growth. Growth can be very sensitive to those sizes: making one residue 7% smaller cut one cycle's a hundredfold, and giving fragments that differ only in H their own sizes, in place of one, moved some onsets by over 200 K, in several functionals alike. The model also assumes that H crowds only H, that bare metal atoms crowd only each other, that a co-reactant's own O, N, halogen, Si, B, Al or Zn species crowd only each other (but for O beside a halide or oxide precursor), and that all the rest crowd each other. In DFT's layers those groups do crowd each other. The assumption stands in for a real layer's defects and for reactions on top of it, so the groups' amounts can add up to more than a real face holds. One further run has a single group. Where a layer was calculated in two cells, and its lone fragment binds more strongly in the wider one than in the narrower, that gain is left out, as is any smaller repulsion."}, "checks_against_measurements": ["This model missed our pass mark against published processes (70% of each outcome right, and temperatures within 50 K, better than guessing their median and 75% in order). So did an earlier version, whose cases guided its changes. It ran at its own doses, on flat faces, and is fitted to no case, but wasn't built blind to any. Growth counted, self-limited or not, at any temperature that the paper tried, unless one foreign solid stayed favoured. The figures are rev-vdW-DF2's. Its new cases are too few for a pass. Of 6 processes that grew the metal, it grew it in 3, but all of those are just old cases with one more dose. In 6 that grew an oxide or a nitride, it grew no metal, but nothing else either. For 7 precursors, its temperatures of decomposition were a mean 219 K from the published ones (42% of the absolute temperature; +162 K with its sign), or 120 K (23%; +40 K) if their carbon can become graphite, against 85 K for guessing their median. Many of the published ones are only upper bounds, and one is disputed. On the old cases, which are no test of the changes, it grew the metal in 19 of the 24 that did (RPBE in 4, and rev-vdW-DF2 in 2 if every adsorbate crowds every other), and wrongly in 3 of the 11 that didn't. It was off by 78 K (16%; +58 K) in 18 lowest reported temperatures of growth, against 47 K for guessing, and by 267 K (50%; +255 K) in 8 of decomposition, or 126 K (24%; +37 K) with graphite, against 86 K. Temperatures outside 50 to 650 °C count as those ends, and without graphite 9 of the 15 precursors didn't decompose below 650 °C. Most of the processes that grew the metal burn the ligands of Ru, Rh or Ir, and none confirms the model's growth from a chloride, or of a silicide or an aluminide.", "The model also missed our pass mark on published processes for Co, Cu, Ni, Pt, W and four nitrides, with no silicide or aluminide among them. They were listed beforehand, but the model was then changed after runs on closely related cycles, and a few weren't calculated. In rev-vdW-DF2 it grew the metal in 13 of 15 that did (7 if every adsorbate crowds every other, and 4 in RPBE), though two of those were only a Cu precursor's own decomposition. The count stayed at 13 until more of nitrogen's steps were added, which made it 14, but that came after these results had been seen, so the gain is no test. It grew the metal in just 2 of 12 more that had been set aside as poorer tests. It grew a conducting nitride in 2 of 10 that did, and only from 450 °C. Of 28 that gave an oxide, another nitride or nothing, it wrongly grew the conductor in 11 (4 with that crowding), and nothing in 14. With O₂ or O₃ as the only co-reactant, all 12 processes of Co, Cu, Ni and W really gave oxides, but it gave the metal in 7. It was off by a mean 122 K (23% of the absolute temperature; +89 K with its sign) in 11 lowest reported temperatures of growth, most of all on the nitrides, against 79 K for guessing their median. In 11 temperatures of decomposition, many only bounds and none on Cu or Ni, it was off by 264 K (51%; +264 K), or 135 K (26%; +84 K) with graphite, against 66 K. Those figures count as 650 °C the 2 that didn't grow below that, and the 7 that didn't decompose (1 with graphite).", "Against the tabulated enthalpies of 26 whole reactions of 12 precursors (halides, carbonyls and RuO₄), for each molecule of precursor, the mean absolute error was 1.57 eV (47% of the mean size) in rev-vdW-DF2, 1.59 (47%) in r²SCAN+rVV10, 1.94 (57%) in optB88-vdW and 1.76 (52%) in RPBE. Every one was too far uphill in every method, so the methods' spread doesn't show this error. VASP repeated three of them in all but RPBE, and was a further 0.05 to 0.36 eV uphill (2% to 13% of the error). In rev-vdW-DF2, 93 differences between them of over 0.3 eV (5.1 on average) were 15% off, and 95% had the right sign. So rev-vdW-DF2 missed our pass mark (0.5 eV and 15%). For 3 that burn two precursors' ligands, the mean absolute error was 5.53 eV (8.9% of the mean size) in rev-vdW-DF2, 4.46 (7.1%) in r²SCAN+rVV10, 5.67 (9.1%) in optB88-vdW and 4.88 (7.8%) in RPBE. So rev-vdW-DF2 missed our pass mark (the same).", "Against 15 barriers of small molecules on Ru, Rh, Ir and NiAl, derived from measurements (three are those of functionals that match molecular beams, one of them RPBE), the mean absolute error was 0.41 eV (46% of the mean size) in rev-vdW-DF2, 0.50 (55%) in r²SCAN+rVV10, 0.35 (39%) in optB88-vdW and 0.16 (18%) in RPBE. On average rev-vdW-DF2 put the 7 from the gas 0.56 eV (77%) too low, the 5 splittings on the surface 0.29 eV (31%) too low and the 3 recombinations 0.28 eV (22%) too high. In rev-vdW-DF2, 29 differences between them of over 0.2 eV (0.87 on average) were 58% off, and 86% had the right sign. So rev-vdW-DF2 missed our pass mark (0.2 eV and 25%, with differences under 50% off and 85% right in sign). RPBE met it. Trends between faces are barely tested. No measured case had a halogen, a precursor or a large ligand, or was on Mo or a silicide.", "Against 9 binding energies of H, O and small molecules on Ru, Rh and Ir, derived from measurements, the mean absolute error was 0.33 eV (29% of the mean size) in rev-vdW-DF2, 0.49 (43%) in r²SCAN+rVV10, 0.33 (29%) in optB88-vdW and 0.29 (25%) in RPBE. In rev-vdW-DF2, all of them were too strong. RPBE's error is mostly that of NH₃ and two alkanes, which it binds too weakly or not at all. In rev-vdW-DF2, 7 differences between them of over 0.2 eV (0.61 on average) were 25% off, and 100% had the right sign. So rev-vdW-DF2 missed our pass mark (0.2 eV and 25%, with differences under 50% off and 85% right in sign). Trends between faces are barely tested. No measured case had a halogen, a precursor or a large ligand, or was on Mo or a compound."], "this_network": {"fragments": 82, "steps": {"with a saddle": 114, "with no saddle on their lowest proposed path": 2, "with an estimated top": 3, "dropped, since a fragment of theirs falls apart by itself": 1, "left out for want of a value": 1}, "layers": 18, "left_out": ["C2H5* → CH3* + CH2*"]}, "how_steps_are_given": "Each functional's list is the reaction energy and the barrier (electronic, in eV), and log10 of the rate constant per second at 200, 300 and 400 °C. All are for the bare face, and count from reactants that lie apart, so crowding changes them. A rate is the constant times each reactant's coverage, and a landing's is for one site at its dose's pressure. The bonds and the prefactor are rev-vdW-DF2's, and the prefactor goes with the electronic barrier at 300 °C. The lists of fastest steps rank only scissions, chosen transfers and desorption, and not additions or most other reverse steps, which may be faster.", "cycle": {"simulation": "rev-vdW-DF2's at 400 °C", "outcome": "self-limited growth", "its last cycle's balance for each Ir atom, to two figures, without traces but with side reactions, which an endless supply of gas can make huge": "IrCp(CO)2(g) + 2.8e+06 NH3(g) → Ir(s) + 0.65 C2H4(g) + 2.7 HCN(g) + 2 CO(g) + 4.2e+06 H2(g) + 1.4e+06 N2(g) + 0.95 CH4(g)", "route": "One closed route along that cycle's net flows, for one unit of Ir. Others run beside it, so its net reaction needn't be the balance.", "net": {"reaction": "IrCp(CO)2(g) + 35/12 NH3(g) → Ir(s) + 35/12 HCN(g) + 2 CO(g) + 5/4 H2(g) + 25/12 CH4(g)", "electronic energy, and free energy at 200, 300 and 400 °C with each gas at 1 bar, in eV": {"rev-vdW-DF2": [4.53, 0.89, 0.26, -0.36], "r²SCAN+rVV10": [4.98, 1.33, 0.71, 0.08], "optB88-vdW": [4.17, 0.53, -0.1, -0.72], "RPBE": [4.07, 0.43, -0.2, -0.82]}, "agreement": "The functionals disagree on the sign at 300 °C, where they differ by up to 0.91 eV, or 287% of its mean size.", "by_other_methods": {"about": "Enthalpy at 298 K, partly from measurement. The gases and the solid's free atoms are in each method, in Gaussians, with rev-vdW-DF2's vibrations. The atoms condense by their elements' measured enthalpies of sublimation (CRC Handbook, 2000), and a compound forms from its elements in rev-vdW-DF2. It has no spin–orbit coupling, whose lowering of a heavy atom would put deposition further downhill. No rate or simulation uses it. Against the tabulated enthalpies of 12 reductions of gaseous halides and oxides by H₂, the mean absolute error was 0.46 eV (20% of the mean size) in ωB97M-V, 0.55 (23%) in ωB97M(2) and 0.35 (15%) in CCSD(T). So ωB97M-V missed our pass mark (0.5 eV and 15%). On the 26 reactions by which the slabs' methods were checked, the mean absolute error was 0.72 eV (21% of the mean size) in ωB97M-V, 0.85 (25%) in ωB97M(2) and 0.32 (9.4%) in CCSD(T). On the 3 that burn ligands, the mean absolute error was 1.68 eV (2.7% of the mean size) in ωB97M-V, 1.68 (2.7%) in ωB97M(2) and 0.32 (2.1%) in CCSD(T) (on the 1 that gave a value). No scored case had Rh or Ir.", "enthalpy_at_25_°C_eV": {"CCSD(T)": 3.28, "ωB97M-V": 3.38, "ωB97M(2)": 3.96}}}, "doses": [{"dose": "IrCp(CO)2", "sum": "IrCp(CO)2(g) → Ir(s) + 5/4 CHCCHC* + 2 CO(g) + 5/4 H2(g)", "steps": [{"step": "IrCp(CO)2(g) → IrCp(CO)2*", "rev-vdW-DF2": [-4.7, 0.0, 3.7, 3.6, 3.6], "r²SCAN+rVV10": [-5.28, 0.0, 3.7, 3.6, 3.6], "optB88-vdW": [-4.53, 0.0, 3.7, 3.6, 3.6], "RPBE": [-2.49, 0.0, 3.7, 3.6, 3.6]}, {"step": "IrCp(CO)2* → Ir(Cp)* + 2 CO*, with no saddle by assumption", "note": "Many starts of IrCp(CO)2* fell apart as they relaxed on the learned potential PET-MAD, so the simulation lets it split and rejoin with no saddle, beside any path that has one. DFT didn't test that.", "reaction_energy_eV": {"rev-vdW-DF2": -0.73, "r²SCAN+rVV10": -0.84, "optB88-vdW": -0.86, "RPBE": -1.46}}, {"step": "Ir(Cp)* → Ir(cyclo[CCHCHCHCH])* + H*", "rev-vdW-DF2": [0.17, 1.31, 0.0, 2.1, 3.6], "r²SCAN+rVV10": [0.06, 1.29, 0.2, 2.3, 3.7], "optB88-vdW": [0.31, 1.46, -1.6, 0.8, 2.4], "RPBE": [0.92, 1.86, -5.9, -2.8, -0.6], "bonds_at_the_saddle": "C–H 1.51 Å", "log10_prefactor": 13.6}, {"step": "Ir(cyclo[CCHCHCHCH])* → Ir* + cyclo[CCHCHCHCH]*", "rev-vdW-DF2": [0.23, 0.52, 7.5, 8.5, 9.2], "r²SCAN+rVV10": [0.31, 0.62, 6.4, 7.6, 8.4], "optB88-vdW": [0.17, 0.48, 8.0, 8.8, 9.5], "RPBE": [0.14, 0.48, 7.9, 8.8, 9.4], "bonds_at_the_saddle": "Ir–C 2.82 Å", "log10_prefactor": 13.1}, {"step": "cyclo[CCHCHCHCH]* → cyclo[CCCHCHCH]* + H*", "rev-vdW-DF2": [-0.08, 0.54, 8.5, 9.3, 9.9], "r²SCAN+rVV10": [-0.18, 0.5, 8.9, 9.7, 10.2], "optB88-vdW": [-0.03, 0.6, 7.8, 8.8, 9.4], "RPBE": [-0.08, 0.54, 8.4, 9.3, 9.9], "bonds_at_the_saddle": "C–H 1.51 Å", "log10_prefactor": 14.1}, {"step": "cyclo[CCCHCHCH]* → CCHCHCHC*", "rev-vdW-DF2": [-0.36, 0.94, 4.6, 6.3, 7.5], "r²SCAN+rVV10": [-0.5, 1.04, 3.5, 5.4, 6.8], "optB88-vdW": [-0.32, 0.83, 5.8, 7.3, 8.3], "RPBE": [-0.27, 0.72, 6.9, 8.2, 9.1], "bonds_at_the_saddle": "C–C 2.06 Å", "log10_prefactor": 14.5}, {"step": "CCHCHCHC* → CHCHC* + CHC*", "rev-vdW-DF2": [-0.04, 1.18, 1.4, 3.5, 4.9], "r²SCAN+rVV10": [-0.09, 1.25, 0.6, 2.8, 4.4], "optB88-vdW": [-0.02, 1.2, 1.1, 3.3, 4.8], "RPBE": [-0.06, 1.2, 1.2, 3.3, 4.8], "bonds_at_the_saddle": "C–C 2.04 Å", "log10_prefactor": 13.9}, {"step": "CHCHC* → CHC* + CH*", "rev-vdW-DF2": [-0.79, 1.01, 3.0, 4.8, 6.1], "r²SCAN+rVV10": [-0.9, 0.97, 3.4, 5.1, 6.3], "optB88-vdW": [-0.67, 1.04, 2.7, 4.5, 5.8], "RPBE": [-0.76, 1.05, 2.6, 4.5, 5.8], "bonds_at_the_saddle": "C–C 1.99 Å", "log10_prefactor": 13.7}, {"step": "CO* → CO(g)", "times": "2", "rev-vdW-DF2": [2.24, 2.24, -7.5, -3.5, -0.7], "r²SCAN+rVV10": [2.48, 2.48, -10.0, -5.6, -2.5], "optB88-vdW": [2.2, 2.2, -7.1, -3.2, -0.4], "RPBE": [1.87, 1.87, -3.6, -0.3, 2.0], "log10_prefactor": 16.2}, {"step": "CH* → C* + H*", "times": "1/2", "rev-vdW-DF2": [0.09, 1.03, 3.5, 5.2, 6.5], "r²SCAN+rVV10": [0.01, 1.06, 3.3, 5.0, 6.3], "optB88-vdW": [0.13, 1.09, 2.9, 4.8, 6.1], "RPBE": [0.14, 1.08, 3.0, 4.8, 6.1], "bonds_at_the_saddle": "C–H 1.46 Å", "log10_prefactor": 14.3}, {"step": "CH* + C* → CHC*", "times": "1/2", "rev-vdW-DF2": [0.58, 1.93, -7.6, -4.0, -1.4], "r²SCAN+rVV10": [0.71, 2.06, -8.9, -5.1, -2.4], "optB88-vdW": [0.47, 1.88, -7.0, -3.5, -1.0], "RPBE": [0.56, 1.91, -7.3, -3.8, -1.3], "bonds_at_the_saddle": "C–C 1.95 Å", "log10_prefactor": 13.0}, {"step": "2 CHC* → CHCCHC*", "times": "5/4", "rev-vdW-DF2": [0.23, 1.59, -4.1, -1.1, 1.0], "r²SCAN+rVV10": [0.32, 1.7, -5.3, -2.1, 0.1], "optB88-vdW": [0.22, 1.63, -4.5, -1.5, 0.7], "RPBE": [0.25, 1.61, -4.2, -1.2, 0.9], "bonds_at_the_saddle": "C–C 1.84 Å", "log10_prefactor": 12.9}, {"step": "2 H* → H2*, with no saddle by assumption", "times": "5/4", "note": "Many starts of H2* fell apart as they relaxed on the learned potential PET-MAD, so the simulation lets it split and rejoin with no saddle, beside any path that has one. DFT didn't test that.", "reaction_energy_eV": {"rev-vdW-DF2": 1.24, "r²SCAN+rVV10": 1.51, "optB88-vdW": 1.13, "RPBE": 1.04}}, {"step": "H2* → H2(g)", "times": "5/4", "rev-vdW-DF2": [0.05, 0.05, 11.7, 11.6, 11.6], "r²SCAN+rVV10": [0.07, 0.07, 11.5, 11.5, 11.4], "optB88-vdW": [0.06, 0.06, 11.5, 11.5, 11.5], "RPBE": [-0.03, 0.0, 12.6, 12.3, 12.2], "log10_prefactor": 12.1}, {"step": "Ir* → Ir(s)", "reaction_energy_eV": {"rev-vdW-DF2": -0.85, "r²SCAN+rVV10": -0.91, "optB88-vdW": -0.74, "RPBE": -0.7}}]}, {"dose": "NH3", "sum": "5/4 CHCCHC* + 35/12 NH3(g) → 35/12 HCN(g) + 25/12 CH4(g)", "steps": [{"step": "CHCCHC* → 2 CHC*", "times": "5/4", "rev-vdW-DF2": [-0.23, 1.36, -0.3, 2.1, 3.9], "r²SCAN+rVV10": [-0.32, 1.38, -0.5, 1.9, 3.7], "optB88-vdW": [-0.22, 1.4, -0.8, 1.7, 3.5], "RPBE": [-0.25, 1.36, -0.3, 2.1, 3.9], "bonds_at_the_saddle": "C–C 1.84 Å", "log10_prefactor": 14.1}, {"step": "NH3(g) → NH3*", "times": "35/12", "rev-vdW-DF2": [-1.39, 0.0, 5.3, 5.2, 5.2], "r²SCAN+rVV10": [-1.55, 0.0, 5.3, 5.2, 5.2], "optB88-vdW": [-1.37, 0.0, 5.3, 5.2, 5.2], "RPBE": [-0.86, 0.0, 5.3, 5.2, 5.2]}, {"step": "NH3* → NH2* + H*", "times": "35/12", "rev-vdW-DF2": [-0.35, 1.06, 2.3, 4.0, 5.2], "r²SCAN+rVV10": [-0.46, 1.04, 2.5, 4.2, 5.3], "optB88-vdW": [-0.31, 1.11, 1.7, 3.5, 4.8], "RPBE": [-0.19, 1.21, 0.7, 2.7, 4.1], "bonds_at_the_saddle": "N–H 1.37 Å", "log10_prefactor": 13.3}, {"step": "NH2* → NH* + H*", "times": "35/12", "rev-vdW-DF2": [0.17, 1.25, 2.4, 4.4, 5.7], "r²SCAN+rVV10": [0.1, 1.32, 1.7, 3.7, 5.2], "optB88-vdW": [0.24, 1.3, 1.8, 3.9, 5.3], "RPBE": [0.3, 1.34, 1.5, 3.6, 5.1], "bonds_at_the_saddle": "N–H 1.49 Å", "log10_prefactor": 15.3}, {"step": "NH* → H* + N*", "times": "35/12", "rev-vdW-DF2": [0.27, 1.15, 2.8, 4.6, 5.9], "r²SCAN+rVV10": [0.26, 1.22, 2.0, 4.0, 5.4], "optB88-vdW": [0.3, 1.16, 2.7, 4.5, 5.8], "RPBE": [0.26, 1.09, 3.4, 5.1, 6.3], "bonds_at_the_saddle": "N–H 1.43 Å", "log10_prefactor": 14.7}, {"step": "CHC* + H* → C2H2*", "times": "5/2", "rev-vdW-DF2": [-0.21, 0.73, 5.1, 6.5, 7.4], "r²SCAN+rVV10": [-0.11, 0.81, 4.2, 5.8, 6.8], "optB88-vdW": [-0.27, 0.73, 5.1, 6.5, 7.4], "RPBE": [-0.26, 0.72, 5.2, 6.6, 7.5], "bonds_at_the_saddle": "C–H 1.47 Å", "log10_prefactor": 12.9}, {"step": "C2H2* → 2 CH*", "times": "5/2", "rev-vdW-DF2": [-0.46, 1.28, 0.3, 2.6, 4.2], "r²SCAN+rVV10": [-0.61, 1.28, 0.4, 2.7, 4.3], "optB88-vdW": [-0.34, 1.27, 0.4, 2.7, 4.3], "RPBE": [-0.44, 1.28, 0.3, 2.6, 4.2], "bonds_at_the_saddle": "C–C 2.02 Å", "log10_prefactor": 13.9}, {"step": "CH* → C* + H*", "times": "35/12", "values": "as above"}, {"step": "CH* + H* → CH2*", "times": "25/12", "rev-vdW-DF2": [0.81, 1.09, 1.9, 3.9, 5.3], "r²SCAN+rVV10": [0.95, 1.15, 1.2, 3.3, 4.8], "optB88-vdW": [0.68, 1.08, 1.9, 3.9, 5.3], "RPBE": [0.71, 1.07, 2.0, 4.0, 5.4], "bonds_at_the_saddle": "C–H 1.45 Å", "log10_prefactor": 13.4}, {"step": "CH2* + H* → CH3*", "times": "25/12", "rev-vdW-DF2": [0.41, 0.53, 7.2, 8.3, 9.0], "r²SCAN+rVV10": [0.46, 0.58, 6.7, 7.9, 8.7], "optB88-vdW": [0.39, 0.54, 7.2, 8.2, 9.0], "RPBE": [0.36, 0.51, 7.5, 8.5, 9.2], "bonds_at_the_saddle": "C–H 1.55 Å", "log10_prefactor": 12.9}, {"step": "CH3* + H* → CH4*", "times": "25/12", "rev-vdW-DF2": [0.41, 0.77, 5.6, 7.1, 8.2], "r²SCAN+rVV10": [0.62, 0.89, 4.2, 6.0, 7.3], "optB88-vdW": [0.26, 0.72, 6.0, 7.5, 8.5], "RPBE": [-0.02, 0.63, 7.0, 8.3, 9.3], "bonds_at_the_saddle": "C–H 1.43 Å", "log10_prefactor": 13.8}, {"step": "CH4* → CH4(g)", "times": "25/12", "rev-vdW-DF2": [0.14, 0.14, 11.2, 11.3, 11.3], "r²SCAN+rVV10": [0.2, 0.2, 10.6, 10.8, 10.9], "optB88-vdW": [0.18, 0.18, 10.8, 11.0, 11.1], "RPBE": [-0.11, 0.0, 13.0, 13.1, 13.1], "log10_prefactor": 12.6}, {"step": "C* + N* → CN*", "times": "35/12", "rev-vdW-DF2": [0.03, 1.57, -4.4, -1.4, 0.6], "r²SCAN+rVV10": [0.06, 1.68, -5.6, -2.4, -0.2], "optB88-vdW": [-0.06, 1.44, -2.9, -0.2, 1.7], "RPBE": [0.01, 1.53, -3.9, -1.0, 1.0], "bonds_at_the_saddle": "C–N 2.01 Å", "log10_prefactor": 12.4}, {"step": "CN* + H* → HCN*", "times": "35/12", "rev-vdW-DF2": [0.0, 0.71, 5.2, 6.6, 7.5], "r²SCAN+rVV10": [0.14, 0.79, 4.3, 5.8, 6.9], "optB88-vdW": [-0.03, 0.71, 5.2, 6.5, 7.5], "RPBE": [-0.03, 0.72, 5.2, 6.5, 7.5], "bonds_at_the_saddle": "C–H 1.44 Å", "log10_prefactor": 12.8}, {"step": "HCN* → HCN(g)", "times": "35/12", "rev-vdW-DF2": [2.28, 2.28, -6.6, -2.4, 0.5], "r²SCAN+rVV10": [2.52, 2.52, -9.1, -4.5, -1.3], "optB88-vdW": [2.14, 2.14, -5.0, -1.2, 1.6], "RPBE": [1.49, 1.49, 1.9, 4.6, 6.4], "log10_prefactor": 17.6}]}]}, "competing_reactions": {"fastest_steps_of_each_reactant_and_ligand": {"IrCp(CO)2*": [{"step": "IrCp(CO)2* → Ir(Cp)* + 2 CO*, with no saddle by assumption", "values": "as above"}, {"step": "IrCp(CO)2* → IrCp(CO)* + CO*", "note": "Its lowest proposed path had no saddle. Any further barrier is the height of a pose on that path over the lowest one.", "rev-vdW-DF2": [-0.41, 0.11, 11.6, 11.8, 12.0], "r²SCAN+rVV10": [-0.47, 0.06, 12.1, 12.2, 12.3], "optB88-vdW": [-0.45, 0.1, 11.7, 11.9, 12.1], "RPBE": [-0.52, 0.11, 11.6, 11.8, 11.9], "log10_prefactor": 12.8}, {"step": "IrCp(CO)2* → Ir(cyclo[CCHCHCHCH])(CO)2* + H*", "rev-vdW-DF2": [-0.59, 0.69, 6.8, 7.9, 8.7], "r²SCAN+rVV10": [-0.71, 0.6, 7.7, 8.6, 9.3], "optB88-vdW": [-0.55, 0.77, 5.9, 7.2, 8.1], "RPBE": [-0.56, 0.7, 6.7, 7.8, 8.6], "bonds_at_the_saddle": "C–H 1.37 Å", "log10_prefactor": 13.9}, {"step": "IrCp(CO)2* → IrCp(CO)2(g)", "rev-vdW-DF2": [4.7, 4.7, -30.9, -22.2, -16.1], "r²SCAN+rVV10": [5.28, 5.28, -37.2, -27.4, -20.5], "optB88-vdW": [4.53, 4.53, -29.1, -20.7, -14.8], "RPBE": [2.49, 2.49, -7.4, -2.8, 0.4], "log10_prefactor": 19.1}], "NH3*": [{"step": "NH3* + O* → NH2* + OH*", "rev-vdW-DF2": [-0.37, 0.52, 7.0, 7.8, 8.4], "r²SCAN+rVV10": [-0.47, 0.5, 7.2, 8.0, 8.6], "optB88-vdW": [-0.34, 0.52, 6.9, 7.8, 8.4], "RPBE": [-0.26, 0.56, 6.5, 7.4, 8.1], "bonds_at_the_saddle": "N–H 2.44 Å, H–O 0.98 Å", "log10_prefactor": 12.4}, {"step": "NH3* + NH* → 2 NH2*", "rev-vdW-DF2": [-0.52, 0.59, 6.5, 7.3, 8.0], "r²SCAN+rVV10": [-0.56, 0.65, 5.8, 6.8, 7.5], "optB88-vdW": [-0.54, 0.57, 6.7, 7.5, 8.1], "RPBE": [-0.48, 0.56, 6.8, 7.6, 8.2], "bonds_at_the_saddle": "N–H 1.29 Å, N–H 1.31 Å", "log10_prefactor": 12.5}, {"step": "NH3* + N* → NH2* + NH*", "rev-vdW-DF2": [-0.62, 0.72, 5.0, 6.1, 6.8], "r²SCAN+rVV10": [-0.72, 0.77, 4.5, 5.6, 6.5], "optB88-vdW": [-0.61, 0.68, 5.4, 6.4, 7.1], "RPBE": [-0.44, 0.75, 4.7, 5.8, 6.6], "bonds_at_the_saddle": "N–H 1.16 Å, N–H 1.50 Å", "log10_prefactor": 12.4}, {"step": "NH3* → NH2* + H*", "values": "as above"}, {"step": "NH3* → NH3(g)", "rev-vdW-DF2": [1.39, 1.39, 1.6, 4.0, 5.6], "r²SCAN+rVV10": [1.55, 1.55, -0.1, 2.5, 4.3], "optB88-vdW": [1.37, 1.37, 1.8, 4.1, 5.7], "RPBE": [0.86, 0.86, 7.3, 8.6, 9.6], "log10_prefactor": 16.2}], "(Cp)*": [{"step": "(Cp)* → CHCHCHCHCH*", "rev-vdW-DF2": [0.34, 0.94, 3.0, 4.7, 5.9], "r²SCAN+rVV10": [0.29, 0.91, 3.4, 5.0, 6.2], "optB88-vdW": [0.36, 0.99, 2.5, 4.3, 5.6], "RPBE": [0.38, 0.98, 2.6, 4.4, 5.6], "bonds_at_the_saddle": "C–C 1.98 Å", "log10_prefactor": 13.0}, {"step": "(Cp)* → cyclo[CCHCHCHCH]* + H*", "rev-vdW-DF2": [0.57, 1.29, 1.0, 3.2, 4.8], "r²SCAN+rVV10": [0.51, 1.31, 0.8, 3.0, 4.6], "optB88-vdW": [0.6, 1.32, 0.7, 2.9, 4.5], "RPBE": [0.62, 1.33, 0.7, 2.9, 4.5], "bonds_at_the_saddle": "C–H 1.62 Å", "log10_prefactor": 14.6}], "CO*": [{"step": "CO* → CO(g)", "values": "as above"}, {"step": "CO* → C* + O*", "rev-vdW-DF2": [0.7, 2.12, -10.3, -6.5, -3.8], "r²SCAN+rVV10": [0.64, 2.19, -11.0, -7.1, -4.3], "optB88-vdW": [0.81, 2.15, -10.7, -6.8, -4.0], "RPBE": [1.04, 2.48, -14.2, -9.7, -6.5], "bonds_at_the_saddle": "C–O 2.00 Å", "log10_prefactor": 12.1}]}, "the_precursor_alone": {"about": "One dose and purge of the precursor on the clean face at 400 °C, in rev-vdW-DF2's simulation.", "gases_given_off_less_taken_up_per_nm2": {"CO(g)": 6.9, "H2(g)": 4.3, "IrCp(CO)2(g)": -3.4, "C2H2(g)": 0.56, "CH2CHCCH(g)": 0.024}, "left_on_each_nm2": {"CHCCHC*": 3.6, "C*": 0.97, "C2*": 0.17}, "doubt": "For its gases to leave at 400 °C, the model's crowding has to weaken their binding: C2H2's by at least 1.2 eV. On a real face they may stay, or react in another way.", "one_of_its_routes": "IrCp(CO)2(g) → Ir(s) + 5/4 CHCCHC* + 2 CO(g) + 5/4 H2(g)", "steps": [{"step": "IrCp(CO)2(g) → IrCp(CO)2*", "values": "as above"}, {"step": "IrCp(CO)2* → Ir(Cp)* + 2 CO*, with no saddle by assumption", "values": "as above"}, {"step": "Ir(Cp)* → Ir(cyclo[CCHCHCHCH])* + H*", "values": "as above"}, {"step": "Ir(cyclo[CCHCHCHCH])* → Ir* + cyclo[CCHCHCHCH]*", "values": "as above"}, {"step": "cyclo[CCHCHCHCH]* → cyclo[CCCHCHCH]* + H*", "values": "as above"}, {"step": "cyclo[CCCHCHCH]* → CCHCHCHC*", "values": "as above"}, {"step": "CCHCHCHC* → CHCHC* + CHC*", "values": "as above"}, {"step": "CHCHC* → CHC* + CH*", "values": "as above"}, {"step": "CO* → CO(g)", "times": "2", "values": "as above"}, {"step": "CH* → C* + H*", "times": "1/2", "values": "as above"}, {"step": "CH* + C* → CHC*", "times": "1/2", "values": "as above"}, {"step": "2 CHC* → CHCCHC*", "times": "5/4", "values": "as above"}, {"step": "2 H* → H2*, with no saddle by assumption", "times": "5/4", "values": "as above"}, {"step": "H2* → H2(g)", "times": "5/4", "values": "as above"}, {"step": "Ir* → Ir(s)", "values": "as above"}]}, "by_thermodynamics": {"about": "Each reactant's most favourable overall reaction by itself or with the film, whatever its rate, among the calculated solids and this network's gases, by rev-vdW-DF2's free energy at 300 °C.", "IrCp(CO)2": {"reaction": "IrCp(CO)2(g) → Ir(s) + 19/4 C(s) + CO2(g) + 5/4 CH4(g)", "electronic energy, and free energy at 200, 300 and 400 °C with each gas at 1 bar, in eV": {"rev-vdW-DF2": [-3.67, -4.13, -4.22, -4.3], "r²SCAN+rVV10": [-3.79, -4.25, -4.34, -4.42], "optB88-vdW": [-3.68, -4.13, -4.22, -4.31], "RPBE": [-2.6, -3.05, -3.14, -3.23]}, "agreement": "The functionals agree on the sign at 300 °C, where they differ by up to 1.20 eV, or 30% of its mean size."}, "NH3": {"reaction": "NH3(g) → 3/2 H2(g) + 1/2 N2(g)", "electronic energy, and free energy at 200, 300 and 400 °C with each gas at 1 bar, in eV": {"rev-vdW-DF2": [0.84, -0.01, -0.12, -0.24], "r²SCAN+rVV10": [0.99, 0.14, 0.03, -0.09], "optB88-vdW": [0.77, -0.08, -0.19, -0.31], "RPBE": [0.8, -0.05, -0.16, -0.28]}, "agreement": "The functionals disagree on the sign at 300 °C, where they differ by up to 0.22 eV, or 176% of its mean size."}}, "decomposition_in_the_gas": {"method": "Single points in Gaussian bases in our DFT code, on PBE0-D3(BJ) structures, for the single steps that a search with the learned potential OrbMol-v2 found likeliest. Saddles have transition-state theory's rates, and bonds that break without one a ceiling, from rejoining at every collision. The rates are for 10 Pa of the vapour in 100 Pa of N2, and are forward ones alone, so less is lost where the products rejoin. Surfaces, chains and routes of several steps aren't counted, and can be far faster. Against 5 measured rates of silanes' and aluminium alkyls' eliminations at high pressure, the rates were off by a mean factor of 18.1 in ωB97M-V, 19.8 in PBE0-D3(BJ) and 86.0 in r²SCAN-D4. As free-energy barriers, in ωB97M-V, 8 differences between them of over 0.2 eV (0.68 on average) were 29% off, and 100% had the right sign. So ωB97M-V missed our pass mark (tenfold, with differences under 50% off and 85% right in sign). No transition metal's rate was checked, nor the slowing at low pressure. These rates aren't in the simulation.", "IrCp(CO)2": {"fastest_at_400_°C": "IrCp(CO)2 → IrCp(CO) + CO", "doubts": ["Some of these results are doubtful; see the notes after them."], "log10 of a ceiling on the calculated channels' forward rate per second at 200, 300 and 400 °C": {"ωB97M-V": [-11.3, -6.1, -2.4], "PBE0-D3(BJ)": [-14.3, -8.5, -4.5], "r²SCAN-D4": [-14.4, -8.6, -4.6], "ωB97M(2)": [-14.0, -8.3, -4.4], "CCSD(T)": [-12.7, -7.2, -3.4]}, "notes_on_the_results": {"doubts": ["The fastest channel, IrCp(CO)2 → IrCp(CO) + CO, needs a change of spin, so its real rate may be lower by many powers of ten."]}}, "NH3": {"fastest_at_400_°C": "NH3 → NH2 + H", "log10 of a ceiling on the calculated channels' forward rate per second at 200, 300 and 400 °C": {"ωB97M-V": [-38.2, -29.6, -23.6], "PBE0-D3(BJ)": [-36.8, -28.6, -22.7], "r²SCAN-D4": [-36.3, -28.1, -22.3], "ωB97M(2)": [-38.4, -29.8, -23.8], "CCSD(T)": [-37.9, -29.4, -23.5]}}}}, "simulated_growth": {"about": "Simulated every 25 °C. Growth is the metal's atoms a nm² in the last cycle, and counts from 0.15. It's unlimited, as in chemical vapour deposition, if it's over 30 or if a dose of the precursor by itself still deposits over a quarter as much after 200 to 1,900 s of it, on the shared steps, which lack any traps or routes that this cycle's add. That deposit may then still be changing, by tenfold or more. What one reactant deposits otherwise is named at about that share, and etching is a net loss of the metal. Such rates assume an endless supply of gas. Self-limited growth needn't be saturated, since the cycle may clear the residues that stop a reactant by itself. A window is where growth is self-limited, the metal's share of the deposit is within 9 at.% of the film's, the precursor doesn't go on depositing with its residues, and no foreign solid is named. One is named only if it's favoured at the end of every dose (in unlimited growth, of the precursor's), among the elements and the incomplete set of compounds, nearly all binary, that were calculated. The face also has to hold over one atom a nm² of each of its foreign elements, even if only in whole ligands, so a solid may be favoured within a window too. Of several, the one that gains most for each of its atoms is named, though another may be more stable. Wherever growth passed those tests as self-limited, up to five cycles were also run with the precursor's dose 100 times as long, and likewise with that of any co-reactant with Al or Zn. The precursor's part of a deposit is its metal, and that co-reactant's is all the rest. Unless that part was then under 4.5 atoms a nm², or under 7.5 times the usual growth, whole runs followed with the dose 10 and 100 times as long, and one that swings gives its mean. A rise from one length to the next is steep if each usual dose's length adds over 0.15 atoms a nm², and over a quarter of the usual growth. Growth doesn't count as self-limited where that part passes 45 atoms a nm² (80 for the precursor on a metal, with a co-reactant of Si or B, or with one of Al or Zn where the precursor alone deposits under 0.15) with or after a steep rise, even if it then levels off. Where the hundredfold dose gave under 45, but over 13.5 and over 22.5 times the usual growth, a dose 1,000 times as long was run too, which counts only if its own rise is steep. All those runs start from the clean face, which a longer dose can poison sooner, so a rise can be missed. The amounts are given up to 400 °C, and not for the further runs. All four functionals put every checked deposition from a halide, a carbonyl or RuO4 too far uphill, by about half of its enthalpy's mean size, so a lack of growth, or etching, may be false even where they agree.", "doubt": "As the precursor lands, a ligand already lets go of much of its hold on the metal, so its binding includes that, and its first barriers aren't those of the whole molecule. Whether a search finds such a form is partly chance, and can make similar precursors' binding differ by over 2 eV. The precursor's carbon has no sink in the model's main runs, so any that stays shuts the face, and limits the growth by assumption. A lack of deposition by the precursor alone, or a window's upper end, is therefore no sign that it's stable. In the other limit, if its carbon can also become graphite with no barrier, which may be too easy, the precursor alone first goes on depositing at 250 °C in rev-vdW-DF2. Only bare C atoms and chains become graphite, so any other fragments can jam the face, and delay that by over 100 K. Whether rev-vdW-DF2 has a window rests on which adsorbates are assumed to crowd each other.", "rev-vdW-DF2": {"outcomes": {"50 to 300 °C": "no growth of Ir, with solid C favoured", "325 to 350 °C": "self-limited growth, with solid C favoured", "375 to 650 °C": "self-limited growth"}, "°C": [100, 150, 200, 250, 300, 350, 400], "Ir in a cycle": [0, 0.01, 0.0077, 0.014, 0.081, 0.78, 2.6], "Ir from the precursor alone, with no sink for its carbon": [0.021, 0, 0, 0, 0, 0, 0], "Ir from the precursor alone, if its residues can form solids, and its carbon graphite, with no barrier": [0.021, 0, 0, 2.1, 4.1, 8.4, 53], "C left in broken ligands by its first dose": [10, 14, 17, 17, 17, 16, 16], "at_300_°C_where_the_cycles_give_no_growth": {"left_on_each_nm2": {"CHCCHC*": 3.0, "C*": 0.61, "CHCHCCH*": 0.56, "CHCHCCHC*": 0.16}, "most_limiting_step": "NH2* → NH* + H*, in the dose and purge of NH3. Its barrier on the bare face is 1.25 eV. Made ten times faster both ways, it raises the growth a few cycles later from 0.081 to 0.21, the most of 39 tried that pile up no residue. Over the last 20 of 200 more cycles the mean growth is 0.22 with that haste, and 0.081 without."}}, "r²SCAN+rVV10": {"outcomes": {"50 to 325 °C": "no growth of Ir, with solid C favoured", "350 to 375 °C": "self-limited growth, with solid C favoured", "400 to 600 °C": "self-limited growth", "625 to 650 °C": "growth; the deposit rises steeply with a longer dose of IrCp(CO)2, to several layers"}, "°C": [100, 150, 200, 250, 300, 350, 400], "Ir in a cycle": [0.0062, 0, 0.0072, 0.0069, 0.026, 0.16, 1.9], "Ir from the precursor alone, with no sink for its carbon": [0.013, 0, 0, 0, 0, 0, 0], "Ir from the precursor alone, if its residues can form solids, and its carbon graphite, with no barrier": [0.013, 0, 0, 1.7, 3.6, 5.5, 25], "C left in broken ligands by its first dose": [9.7, 11, 17, 17, 17, 16, 16], "at_325_°C_where_the_cycles_give_no_growth": {"left_on_each_nm2": {"CHCCHC*": 3.0, "CHCHCCH*": 0.37, "CHCHCCHC*": 0.34, "C*": 0.32}, "most_limiting_step": "NH2* → NH* + H*, in the dose and purge of NH3. Its barrier on the bare face is 1.32 eV. Made ten times faster both ways, it raises the growth a few cycles later from 0.065 to 0.13, the most of 38 tried that pile up no residue. Over the last 20 of 200 more cycles the mean growth is 0.14 with that haste, and 0.065 without."}}, "optB88-vdW": {"outcomes": {"50 to 300 °C": "no growth of Ir, with solid C favoured", "325 to 350 °C": "self-limited growth, with solid C favoured", "375 to 525 °C": "self-limited growth", "550 to 600 °C": "growth; the deposit rises steeply with a longer dose of IrCp(CO)2, to several layers", "625 to 650 °C": "unlimited growth, with solid C favoured"}, "°C": [100, 150, 200, 250, 300, 350, 400], "Ir in a cycle": [0, 0.021, 0.015, 0.015, 0.082, 0.3, 3.9], "Ir from the precursor alone, with no sink for its carbon": [0, 0.015, 0, 0, 0, 0, 0.026], "Ir from the precursor alone, if its residues can form solids, and its carbon graphite, with no barrier": [0, 0.015, 0, 0, 0, 2.0, 31], "earlier_cycles_that_did_grow_where_the_last_doesn't,_if_ten_or_more": {"175 °C": 11, "200 °C": 12}, "C left in broken ligands by its first dose": [6.9, 2.1, 5.7, 20, 20, 18, 16], "at_300_°C_where_the_cycles_give_no_growth": {"left_on_each_nm2": {"CHCCHC*": 2.9, "C*": 0.45, "CHCHCCH*": 0.43, "CHCHCCHC*": 0.43}, "most_limiting_step": "CH2CHCCH* → CH2CHCCH(g), in the dose and purge of IrCp(CO)2. Its barrier on the bare face is 4.29 eV. Made ten times faster both ways, it raises the growth a few cycles later from 0.082 to 0.23, the most of 40 tried that pile up no residue. Over the last 20 of 200 more cycles the mean growth is 0.23 with that haste, and 0.082 without."}}, "RPBE": {"outcomes": {"50 °C": "no growth of Ir", "75 to 400 °C": "no growth of Ir, with solid C favoured", "425 to 450 °C": "self-limited growth, with solid C favoured", "475 to 650 °C": "self-limited growth"}, "°C": [100, 150, 200, 250, 300, 350, 400], "Ir in a cycle": [0, 0, 0, 0, 0.0068, 0.0072, 0.048], "Ir from the precursor alone, with no sink for its carbon": [0, 0, 0, 0, 0.027, 0, 0], "Ir from the precursor alone, if its residues can form solids, and its carbon graphite, with no barrier": [0, 0, 0, 0, 0.039, 0.59, 4.3], "C left in broken ligands by its first dose": [0.46, 0.11, 0.035, 0.065, 0.24, 2.0, 7.1], "at_400_°C_where_the_cycles_give_no_growth": {"left_on_each_nm2": {"C*": 6.7}, "most_limiting_step": "C* + N* → CN*, in the dose and purge of NH3. Its barrier on the bare face is 1.53 eV. Made ten times faster both ways, it raises the growth a few cycles later from 0.048 to 0.46, the most of 23 tried that pile up no residue. Over the last 20 of 200 more cycles the mean growth is 0.45 with that haste, and 0.048 without."}}, "rev-vdW-DF2, if every adsorbate crowds every other": {"50 to 475 °C": "no growth of Ir, with solid C favoured", "500 to 600 °C": "unlimited growth, with solid C favoured", "625 to 650 °C": "self-limited growth, with solid C favoured"}}, "one_simulated_cycle": {"about": "Cycle 4 of rev-vdW-DF2's simulation at 400 °C, on each nm². Only the largest amounts are given.", "doses": [{"dose": "IrCp(CO)2", "gases_given_off_less_taken_up": {"CO(g)": 5.1, "H2(g)": 2.7, "IrCp(CO)2(g)": -2.6, "C2H2(g)": 0.078}, "left_after_its_purge": {"CHCCHC*": 3.6, "C*": 1.1, "C2*": 0.21}}, {"dose": "NH3", "gases_given_off_less_taken_up": {"H2(g)": 11000000, "NH3(g)": -7200000, "N2(g)": 3600000, "HCN(g)": 6.9, "CH4(g)": 2.4, "C2H4(g)": 1.6, "C2H2(g)": 0.01}, "left_after_its_purge": {"C*": 3.2}}]}, "simulated_window_up_to_400_°C": {"rev-vdW-DF2": "375 to 400 °C", "r²SCAN+rVV10": "400 °C", "optB88-vdW": "375 to 400 °C", "RPBE": "none", "agreement": "The functionals disagree on whether there is one.", "rev-vdW-DF2, if every adsorbate crowds every other": "none", "rev-vdW-DF2, if the steps whose tops weren't found have no barrier": "375 to 400 °C", "what the precursor's own deposition leaves of each window if its carbon can also become graphite with no barrier": {"rev-vdW-DF2": "none", "r²SCAN+rVV10": "none", "optB88-vdW": "none"}, "caveat": "Within rev-vdW-DF2's window, a long dose of the precursor by itself favours solid C. It might go on decomposing on that solid, which the model can't show, so a real window may end far lower.", "solids_within_a_cycle": "At 400 °C rev-vdW-DF2 favours solid C after IrCp(CO)2, by 1.30 eV an atom. The model keeps such atoms on top, for another dose to remove, so a real film may be less pure, or that solid.", "self-limited growth, without the window's other conditions": {"rev-vdW-DF2": "325 to 400 °C", "r²SCAN+rVV10": "350 to 400 °C", "optB88-vdW": "325 to 400 °C", "RPBE": "none"}}}